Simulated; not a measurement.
{"formula": "SrAuSn2", "space_group": "Cmcm", "property": "surface energy and work function", "of": {"face": "(0 0 1)", "termination": "SrAuSn2, with SrAuSn2 at 2.32 Å beneath it as cut"}, "method": {"name": "r²SCAN on a slab", "program": "dft", "known_error": "In our r²SCAN tests, work functions were 0.2 eV too low on average and up to 0.7 (37 faces of 16 crystals), and five elements' mean surface energies within 21% of measurement; compounds' are untested."}, "notes": ["The surface stress is rough: in our test on one face of a metal, it went from 0.8 to 1.9 N/m with the mesh and the thickness.", "The cut breaks 12.6 Sr–Sn (3.58 to 3.70 Å), 8.4 Sr–Au (3.55 Å), 6.3 Sn–Sn (2.82 to 3.30 Å) and 4.2 Au–Sn (2.82 Å) bonds per nm², for the two new faces together.", "The slab is bare and stoichiometric. A learned potential (PET-OMat) chose its cut and starting positions, from which r²SCAN relaxed it. A reconstruction may have been missed, and no other thickness was tried.", "The values leave out spin–orbit coupling.", "The remaining notes are on the crystal's structure and ground state.", "r²SCAN puts grey tin, the reference for Sn, about 0.1 eV per atom too far below white tin, the metal (against the real difference in Mehl et al., arXiv:2010.07168). So a metal's formation energy can be about 0.1 eV too high for each Sn atom, as our fit to measured intermetallics also finds, with a wide scatter. That changes its energy above the hull only where elemental Sn is a competing phase."], "structure": {"cell": {"a": 4.701, "b": 20.272, "c": 4.641}, "sites": [["Sr", "4c", 0, 0.1071, 0.25], ["Au", "4c", 0, 0.3286, 0.25], ["Sn", "4c", 0, 0.4605, 0.25], ["Sn", "4c", 0, 0.7505, 0.25]], "relaxed_in": "r²SCAN", "starting_structure": "a calculated one from the Materials Cloud three-dimensional crystals database, as copied in the data set Massive Atomic Diversity", "slab": {"atoms": 48, "thickness_A": 13.9, "surface_cell": {"a": 9.4, "b": 10.41, "gamma": 103.1}}}, "values": {"surface_energy_J_per_m2": 0.57, "work_function_eV": 3.9, "tensile_surface_stress_averaged_over_directions_N_per_m": 1.8, "outer_atoms_move_out_from_slab_middle_A": {"Sr": -0.15, "Au": -0.27, "Sn": {"least": 0.03, "greatest": 0.28}}}, "ground_state": {"method": "r²SCAN", "program": "dft", "energy_above_hull_meV_per_atom": 10, "magnetic_order": "none"}, "notes_on_the_results": {"notes": ["Relaxing doubles the face's cell."]}, "run_times": {"this_property": ["The learned potential PET-OMat, first guess at the structure, which DFT may not use (8 atoms): 11 s on 4 vCPUs (AMD EPYC).", "The learned potential PET-OMat, screening and relaxations of candidate slabs, 3 runs (at most 112 atoms): from 42 s (1 face) to 7.2 min (14 faces) on 16 vCPUs, summing to 8.8 min.", "r²SCAN relaxation in a fixed cell, 3 runs (cell with vacuum): from 65 s (40 atoms, 16 k-points, 6 steps) to 2.2 min (48 atoms, 16 k-points, 7 steps) on 16 vCPUs (AMD EPYC), summing to 4.8 min.", "r²SCAN single point, 6 runs: from 23 s (8 atoms, 1,008 k-points) to 1.9 min (48 atoms, 36 k-points, cell with vacuum) on 16 vCPUs (AMD EPYC), summing to 5.9 min.", "Together these used 5.2 vCPU-hours.", "These runs were for 3 cuts of its faces together."]}}